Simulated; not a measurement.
{"formula": "C10H5Cl2NO2", "space_group": "P-1", "property": "band gap", "method": {"name": "HSE06, without phonons or spin–orbit coupling, but for the values that name the coupling", "program": "dft", "known_error": ""}, "notes": ["Coordinates of k are in the reciprocal axes of the conventional cell."], "values": {"band_gap_eV": 3.7, "gap_type": "direct", "valence_top_at": "zone-boundary point k = (0, 0.5, 0)", "conduction_bottom_at": "zone-boundary point k = (0, 0.5, 0)", "least_direct_gap_eV": 3.7, "band_gap_with_spin_orbit_eV": 3.7}, "structure": {"cell": {"a": 7.344, "b": 8.371, "c": 8.632, "alpha": 103.41, "beta": 94.63, "gamma": 118.73}, "sites": [["C", "2i", 0.1308, 0.0838, 0.33], ["C", "2i", 0.1587, 0.4525, 0.7595], ["C", "2i", 0.2205, 0.645, 0.7823], ["C", "2i", 0.211, 0.291, 0.3495], ["C", "2i", 0.2153, 0.4123, 0.4972], ["C", "2i", 0.2821, 0.723, 0.6592], ["C", "2i", 0.2813, 0.6065, 0.5121], ["C", "2i", 0.2806, 0.3691, 0.2266], ["C", "2i", 0.346, 0.6774, 0.3807], ["C", "2i", 0.3485, 0.5614, 0.2411], ["H", "2i", 0.1046, 0.1407, 0.6453], ["H", "2i", 0.109, 0.389, 0.8561], ["H", "2i", 0.3309, 0.8708, 0.6736], ["H", "2i", 0.3911, 0.8238, 0.391], ["H", "2i", 0.3992, 0.6145, 0.14], ["O", "2i", 0.0702, 1.0105, 0.6607], ["O", "2i", 0.2419, 0.0136, 0.3093], ["N", "2i", 0.1581, 0.3415, 0.6235], ["Cl", "2i", 0.2229, 0.7794, 0.9677], ["Cl", "2i", 0.2736, 0.2275, 0.0425]], "relaxed_in": "r²SCAN+rVV10", "starting_structure": "a measured one from the Crystallography Open Database"}, "ground_state": {"method": "r²SCAN+rVV10", "program": "dft", "energy_above_hull_meV_per_atom": 262, "band_gap_eV": 2.96, "magnetic_order": "none"}, "notes_on_the_results": {"notes": ["Spin–orbit coupling doesn't change the gap in r²SCAN on this structure, and so is taken not to change HSE06's.", "The remaining notes are on the crystal's structure and ground state.", "Its volume ends 7% smaller than in the measured structure from which it began. The calculation leaves out thermal and zero-point expansion."]}, "run_times": {"this_property": ["HSE06 single point with band energies (40 atoms, 3×3×3 k-mesh, bands at 7 k-points): 21 s on 32 vCPUs (AMD EPYC).", "r²SCAN single point, 2 runs (40 atoms): 6 s (3×3×3 k-mesh) and 12 s (100 k-points) on 16 vCPUs (AMD EPYC).", "r²SCAN single point with band energies, 3 runs (40 atoms, 3×3×3 k-mesh): from 9 s (bands at 24 k-points) to 38 s (bands at 117 k-points) on 16 vCPUs (AMD EPYC), summing to 56 s.", "r²SCAN+SOC single point with band energies (40 atoms, 3×3×3 k-mesh, with a search for the band edges over many further k-points): 20 s on 16 vCPUs (AMD EPYC).", "Together these used 36 vCPU-minutes.", "Of these, the runs added for a study of the band edges with spin–orbit coupling (methods run: r²SCAN, r²SCAN+SOC) used 25 vCPU-minutes.", "A calculation may also rest on runs that weren't added for it."]}}